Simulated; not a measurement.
{"formula": "SrIr2Al5", "space_group": "Immm", "property": "Bader charges", "method": {"name": "r²SCAN, with Bader's analysis of the density", "program": "our DFT code", "known_error": "In our tests on over 100 crystals, our DFT code's and VASP's mean charges of an element differed by 0.01 e in the median, and by about 0.3 e at most, in perchlorates, where our DFT code's match a calculation with all the electrons."}, "notes": ["Sites are numbered by element in the order of the structure's list, and are given only where an element's atoms differ by 0.05 e or more.", "A Bader charge is not an oxidation state: in a salt it's usually smaller, and in an alloy it also counts how the atoms share the space.", "Our own script averages the atoms' charges, and gives any maximum of the density on a bond between two like atoms of a non-metal or metalloid to those atoms.", "Electrons between the atoms, as in an electride, count as an atom's unless the density has a maximum there.", "The values leave out spin–orbit coupling."], "values": {"mean_charges_e": {"Sr": 1.38, "Ir": -4.56, "Al": 1.55}, "charges_of_unlike_sites_e": {"Al1": 1.66, "Al2": 1.52}, "mean_basin_volumes_Å3": {"Sr": 19.2, "Ir": 40.6, "Al": 10.4}}, "structure": {"cell": {"a": 4.077, "b": 7.322, "c": 10.187}, "sites": [["Sr", "2a", 0, 0, 0], ["Ir", "4j", 0.5, 0, 0.2679], ["Al", "2d", 0.5, 0, 0.5], ["Al", "8l", 0, 0.1897, 0.3351]], "relaxed_in": "r²SCAN", "starting_structure": "a calculated one from the Alexandria database"}, "ground_state": {"method": "r²SCAN", "program": "our DFT code", "energy_above_hull_meV_per_atom": 31, "magnetic_order": "none"}, "run_times": {"this_property": ["Our DFT code, r²SCAN single point with Bader charges (8 atoms, 576 k-points): 18 s on 4 vCPUs (AMD EPYC)."]}}